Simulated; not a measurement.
{"formula": "SrMgCu2H6", "space_group": "C2/c", "property": "relaxed structure and formation energy", "method": {"name": "r²SCAN", "program": "dft", "known_error": "On compounds other than oxides and halides in our tests, it missed measured formation enthalpies by 0.06 eV per atom and volumes by 1.6% on average. Its competing phases and elements may have used any of our builds. Put on one zero, their energies agreed within 0.13 meV per atom in nine of ten, but about one magnetic run in fifty ended in another state."}, "notes": ["A learned potential took the relaxation's first steps, and DFT finished it. No distortion of lower symmetry was looked for, except any that an order of spins or orbitals brings, so the crystal may be unstable against one.", "The hull is built from a list of measured and predicted phases of these elements, in the same method. Most of those were relaxed by a learned potential and then loosely by DFT, which in a few left the potential's cell as it was.", "In our tests the cohesive energies of 22 transition metals missed by 0.4 eV per atom on average, and a compound carries its elements' errors in proportion.", "The formation energy leaves out zero-point energy, which matters with so much hydrogen.", "A label such as H1 counts that element's sites, in the structure's order.", "The formation energy is relative to fcc Sr (ferromagnetic in r²SCAN, unlike the real metal; the moments lower that metal by about 8 meV per Sr atom), hcp Mg, fcc Cu and H₂ molecules.", "Our list of phases has no other structure of this formula, so none was compared.", "The gap in r²SCAN is typically 20 to 30% too narrow, by our tests."], "values": {"formation_energy_eV_per_atom": -0.259, "energy_above_hull_meV_per_atom": 45, "cohesive_energy_eV_per_atom": 2.79, "band_gap_eV": 1.48, "gap_is_direct": true, "least_direct_gap_eV": 1.48, "density_g_per_cm3": 3.82, "volume_Å3_per_atom": 10.66, "magnetic_order": "none", "dimensions_of_bonding": 3, "is_polar": false, "nearest_neighbours_Å": {"Cu–H": 1.6, "Mg–H": 1.92, "Sr–H": 2.46}, "neighbours": {"Sr": "10 H (8 at 2.46 to 2.56 and 2 at 3.06 Å)", "Mg": "6 H (2 at 1.92, 2 at 2.07 and 2 at 2.11 Å)", "Cu": "4 H at 1.60 to 1.72 Å [CuH₄ tetrahedron, angles 101 to 119°]", "H1": "1 Cu at 1.60 Å, 2 Mg at 1.92 and 2.11 Å and 1 Sr at 2.46 Å", "H2": "1 Cu at 1.63 Å, 1 Mg at 2.07 Å and 2 Sr at 2.53 and 3.06 Å", "H3": "2 Cu at 1.67 and 1.72 Å (143° apart) and 2 Sr at 2.52 and 2.56 Å"}, "shortest_distances_of_other_pairs_Å": {"Mg–Cu": 2.88, "Sr–Cu": 3.15, "Cu–Cu": 3.21, "Mg–Mg": 3.23, "Sr–Mg": 3.48}, "lowest_mixture_of_other_formulas": [{"formula": "SrCu2H4", "space_group": "P6_322", "share_of_atoms": 0.7, "formation_energy_eV_per_atom": -0.319, "structure_is_from": "our own calculations"}, {"formula": "MgH2", "space_group": "P4_2/mnm", "share_of_atoms": 0.3, "formation_energy_eV_per_atom": -0.265, "structure_is_from": "the Materials Project"}], "energy_above_that_mixture_meV_per_atom": 45}, "structure": {"cell": {"a": 8.697, "b": 9.398, "c": 5.415, "beta": 105.44}, "sites": [["Sr", "4e", 0, 0.1735, 0.25], ["Mg", "4e", 0, 0.5941, 0.25], ["Cu", "8f", 0.2279, 0.0915, 0.8077], ["H", "8f", 0.0813, 0.4053, 0.1161], ["H", "8f", 0.1521, 0.2456, 0.6993], ["H", "8f", 0.1649, 0.0117, 0.038]], "relaxed_in": "r²SCAN", "before_relaxation": {"source": "a calculated one from the Alexandria database", "space_group": "C2/c", "cell": {"a": 8.717, "b": 9.467, "c": 5.445, "beta": 105.51}, "sites": [["Sr", "4e", 0, 0.1735, 0.25], ["Mg", "4e", 0, 0.5944, 0.25], ["Cu", "8f", 0.2275, 0.0927, 0.8099], ["H", "8f", 0.0798, 0.404, 0.1162], ["H", "8f", 0.1531, 0.2468, 0.6968], ["H", "8f", 0.1639, 0.0111, 0.0385]]}}, "notes_on_the_results": {"notes": ["Through its 10 H, Sr shares edges with 4 Sr, 3 Mg and 6 Cu, and corners with 2 Mg and 2 Cu. Through its 6 H, Mg shares edges with 3 Sr and 2 Mg, and corners with 2 Sr and 6 Cu. Through its 4 H, Cu shares edges with 3 Sr, and corners with 1 Sr, 3 Mg and 2 Cu (Cu–H–Cu 143°).", "No moments survive from a start with parallel spins.", "The band gap is direct, at the zone-boundary point k = (0, 1, 0). Here k is in the reciprocal axes of the conventional cell."]}, "run_times": {"relaxation_and_ground_state": ["The learned potential PET-MAD, first guess at the structure, which DFT may not use (20 atoms): 14 s on 4 vCPUs (AMD EPYC).", "r²SCAN single point (20 atoms, 48 k-points, spin-polarised): 18 s on 4 vCPUs (Intel Xeon).", "r²SCAN single point (20 atoms, 200 k-points): 5 s on 16 vCPUs (AMD EPYC).", "r²SCAN relaxation (20 atoms, 48 k-points, 6 steps): 9 s on 16 vCPUs (Intel Xeon).", "r²SCAN single point with band energies (20 atoms, 48 k-points, bands at 91 k-points): 9 s on 16 vCPUs (Intel Xeon).", "r²SCAN single point with band energies (20 atoms, 48 k-points, bands at 5 k-points): 13 s on 4 vCPUs (Intel Xeon).", "Together these used 9.1 vCPU-minutes."]}}